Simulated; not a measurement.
{"formula": "NaCaSb", "space_group": "P-62m", "property": "band gap", "method": {"name": "HSE06, without phonons or spin–orbit coupling, but for the values that name the coupling", "program": "dft", "known_error": "In our tests on 150 semiconductors to which it gave 1 to 4 eV, HSE06 missed the measured gap by 0.3 eV on average, and was up to about 1 eV too narrow in ionic ones."}, "notes": ["The change that spin–orbit coupling makes to the gap is from HSE06 made self-consistent with it.", "In our tests on 16 gaps under 4 eV, HSE06 with the coupling was 0.2 eV narrower than measured on average, and it can be 1 eV narrower in an ionic crystal."], "values": {"band_gap_eV": 1.51, "gap_type": "direct", "valence_top_at": "Γ", "conduction_bottom_at": "Γ", "least_direct_gap_eV": 1.51, "band_gap_with_spin_orbit_eV": 1.38, "least_direct_gap_with_spin_orbit_eV": 1.38}, "structure": {"cell": {"a": 7.962, "c": 4.675}, "sites": [["Na", "3f", 0.2433, 0, 0], ["Ca", "3g", 0.5844, 0, 0.5], ["Sb", "1b", 0, 0, 0.5], ["Sb", "2c", "1/3", "2/3", 0]], "relaxed_in": "r²SCAN+rVV10", "starting_structure": "a calculated one from the Open Quantum Materials Database"}, "ground_state": {"method": "r²SCAN+rVV10", "program": "dft", "energy_above_hull_meV_per_atom": 0, "band_gap_eV": 1.31, "band_gap_with_spin_orbit_eV": 1.21, "magnetic_order": "none"}, "run_times": {"this_property": ["HSE06 single point with band energies (9 atoms, 96 k-points, bands at 2 k-points): 31 s on 16 vCPUs (AMD EPYC).", "HSE06 single point (9 atoms, 36 k-points): 12 s on 16 vCPUs (AMD EPYC).", "HSE06+SOC single point (9 atoms, 36 k-points): 70 s on 16 vCPUs (AMD EPYC).", "Together these used 30 vCPU-minutes."]}}